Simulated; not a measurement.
{"formula": "Pt2RhIn", "space_group": "I4/mmm", "property": "orbital make-up of the electronic states", "method": {"name": "r²SCAN, with Löwdin's projections of the states", "program": "our DFT code", "known_error": "In our tests on 61 crystals, our DFT code and VASP agreed within 0.05 eV on a centre and 1 point on a share nine times in ten, but another choice of orbitals often changes a share by 10 to 60% of itself, and typically moves a centre by 0.1 eV, or by 0.3 for an early metal's d and 0.7 for a metal's p."}, "notes": ["Our DFT code projects the states on free atoms' orbitals, made orthogonal by Löwdin's method, and our own script averages over energy, so counts and shares are approximate.", "A shell's centre is the mean energy of the middle 80% of its filled states, over all its element's atoms, and its marks are the means around their 10% and 90% points. Its count includes its share of the bonds, so a formally empty shell has one too.", "Energies are from the Fermi level, and states are counted down to −12 eV, or −17 for In 5s and In 5p. A shell may have gaps between its marks, so its centre is a mean and needn't be a level. Weight in a distant band can pull a mark far out, and the centre too.", "Densities of states are of both spins, and are converged to about 5%, except beside narrow peaks and in dips. Those at the Fermi level are averaged over about 0.1 eV, so beside a steep edge they take in its tail.", "The rest of the states lies in shells that aren't named, such as most elements' outer s, or in no orbital, as between the atoms. Most metals' empty p shells aren't projected on, so their neighbours' counts and shares take in part of that weight.", "These states are calculated without spin–orbit coupling, which would split In 5p and Pt 5d.", "The remaining notes are on the crystal's structure and ground state.", "The magnetic orders were compared without spin–orbit coupling, which is strong on Rh, and can change which is lowest.", "r²SCAN can give a metal moments that are too large, or that the real one lacks, and can choose the wrong order."], "structure": {"cell": {"a": 4.017, "c": 7.916}, "sites": [["Pt", "4d", 0, 0.5, 0.25], ["Rh", "2a", 0, 0, 0], ["In", "2b", 0, 0, 0.5]], "relaxed_in": "r²SCAN", "starting_structure": "a calculated one from the Alexandria database"}, "values": {"filled_shells": {"Pt 5d": {"electrons_per_atom": 9.0, "centre_eV": -3.44, "lower_mark_eV": -5.5, "upper_mark_eV": -1.2}, "Rh 4d": {"electrons_per_atom": 8.3, "centre_eV": -2.42, "lower_mark_eV": -5.1, "upper_mark_eV": -0.6}, "In 5s": {"electrons_per_atom": 1.1, "centre_eV": -6.98, "lower_mark_eV": -9.0, "upper_mark_eV": -2.0}, "In 5p": {"electrons_per_atom": 2.1, "centre_eV": -4.42, "lower_mark_eV": -7.1, "upper_mark_eV": -1.3}}, "states_at_the_fermi_level_per_eV_per_atom": 0.74, "mean_states_per_eV_per_atom_in_ranges_from_the_fermi_level": {"−1.5 to 0 eV": 1.0, "−0.3 to 0 eV": 0.61, "0 to 0.3 eV": 0.88, "0 to 1.5 eV": 0.49}, "shares_at_the_fermi_level_percent": {"Rh 4d": 46, "Pt 5d": 35, "In 5p": 7, "In 5s": 3, "the rest": 9}, "states_at_the_fermi_level_per_eV_per_atom_of_its_element": {"Pt 5d": 0.52, "Rh 4d": 1.36, "In 5s": 0.086, "In 5p": 0.2}}, "ground_state": {"method": "r²SCAN", "program": "our DFT code", "energy_above_hull_meV_per_atom": 71, "magnetic_order": "ferromagnetic"}, "notes_on_the_results": {"notes": ["Within 1.5 eV of the Fermi level the density of states, per eV and atom and averaged over about 0.1 eV, is highest (1.45) at −1.30 eV. Within 1.5 eV of the Fermi level it is lowest (0.30) at +1.00 eV."]}, "run_times": {"this_property": ["Our DFT code, r²SCAN single point with density of states (4 atoms, 10×10×10 k-mesh, 18×18×18 k-mesh for the density of states, spin-polarised): 19 s on 16 vCPUs (Intel Xeon)."]}}